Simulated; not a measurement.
{"subject": "Diffusion of one Pb adatom on bare β-Mo₂N(001)", "series": ["Adatoms on bare β-Mo₂N(001), in which the adatom changes", "Pb adatoms on bare faces of compounds and semiconductors, in which the substrate changes"], "substrate": "The cell has Mo₆₄N₃₂ and one adatom, in 12.01 × 12.01 Å at 90°, and is 21.9 Å high. The slab was cut from the bulk crystal, with 4 atomic layers. The lowest 2 are held at the bulk's places. The best arrangements from annealing with the learned potential PET-MAD-S were at most 0.01 eV lower in DFT. Its lattice constants are r²SCAN+rVV10's. In r²SCAN+rVV10 this slab is slightly lower with weak magnetic moments, which may be an artefact of the functional. The clean slab was relaxed in each semilocal method, also from one random shake, which found nothing lower by over 0.02 eV.", "method": {"rev-vdW-DF2": "Plane-wave PAW in the DFT code, with a cutoff of 510 eV (the middle of a smooth one), 3 × 3 k-points centred on Γ, Gaussian smearing of 0.15 eV extrapolated to zero, and a dipole correction. Sites and saddles were run without spin, unless a test of each found a lower magnetic state. Each site and saddle is converged to 0.03 eV/Å on DFT's own forces, and each saddle's DFT curvature along its path is negative or nearly zero, unless a doubt says otherwise. Forces had an SCF tolerance of 1e-6 eV an atom, which is looser than the default. Each energy had the default, and the program's search for lower electronic states. In a magnetic slab that search keeps the order of the slab's moments.", "r²SCAN+rVV10": "Converged in the same way in the same cell, with a cutoff of 510 eV. Its points began at rev-vdW-DF2's, and it had no search of its own for other sites or paths.", "RPBE": "Converged in the same way in the same cell, with a cutoff of 510 eV. Its points began at rev-vdW-DF2's, and it had no search of its own for other sites or paths.", "search": "The learned potential PET-MAD-S v1.6.0 and then PET-OMAD-S v1.0.0, corrected to this case's 22 rev-vdW-DF2 points, proposed the structures. From 9 unlike places it found 2 sites and traced 1 path between sites. Exchange with the surface's atoms isn't covered. Every energy here is DFT's, but which sites a saddle joins, and the stability of each point in other directions, rest on that corrected potential.", "left_out": "The energies have no zero-point or thermal part, and no spin–orbit coupling. The cell is neutral, and the surface has no defects but those named."}, "known_errors": ["Against 87 measured barriers on flat faces, mostly of metals, r²SCAN+rVV10's median error is 26% (0.08 eV), more often too high than too low, which misses our mark of 20%. Between cases that share an adatom or a substrate and differ by over 0.1 eV, it has the right order in 169 of 186 pairs, with a mean error of 47% of the mean difference. The measurements have errors too, and those of different laboratories sometimes differ severalfold. Only 9 of them aren't on metals (Ge(001), Si(001), TiO2(110), graphene), and there the median error is 31% (0.09 eV), or 26% in PBEsol.", "Against 26 measured adsorption energies of metal atoms, nearly all on metals, r²SCAN+rVV10's median error is 26% (0.53 eV; always guessing the measured median gives 15%), and it binds too strongly in 21. That misses our mark of 10%.", "A harder search from other starts, begun on another potential, was made for 19 random cases of this sort (4 slower ones, on the less symmetric faces above all, had not ended, and may do worse). It changed 1 of 18 barriers by over 0.03 eV (+0.12 eV), and 3 more had a value in only one of the searches. Rearranged structures are only met by chance, and it met one over 0.1 eV below the usual search's lowest in 4 of those cases. In one its lowest site was 0.1 eV (3%) lower.", "Thicker or wider slabs of this sort weren't tried with an adatom."], "meanings": "An adsorption energy is from the clean slab and the free atom, and is negative where the atom binds. A barrier for hopping is the highest saddle on the lowest route that was found from the adatom's lowest site to a copy of it, less that site's energy. A structure counts as rearranged, and not as a site, if an atom of the slab has left its place, or if the adatom lies over 2 Å below where it would touch the slab from above (by covalent radii).", "doubts": ["Some of these results are doubtful; see the notes after them."], "energies_eV": {"barrier for hopping, in the easiest direction": {"rev-vdW-DF2": 0.806, "r²SCAN+rVV10": 0.885, "RPBE": 0.731}, "adsorption energy": {"rev-vdW-DF2": -3.897, "r²SCAN+rVV10": -3.951, "RPBE": -3.063}}, "agreement_between_methods": ["The barrier for hopping spans 0.154 eV among these 3 methods, or 19% of their mean size.", "The adsorption energy spans 0.888 eV among these 3 methods, or 24% of their mean size.", "They agree on the sign of each energy that more than one of them gives."], "rates_per_second": {"about": "At 25, 100, 250 and 400 °C, for crossing one copy of that saddle from the site that its barrier counts from, by transition-state theory with no tunnelling or recrossing. Every method takes rev-vdW-DF2's prefactors, which treat the adatom alone, on a held slab, as a quantum harmonic oscillator. The prefactors haven't been checked against measurements, and an error of 0.1 eV in a barrier changes a rate 49-fold at 25 °C and 5.6-fold at 400 °C.", "hopping, in the easiest direction": {"prefactor": "2.2e12, 2.2e12, 2.2e12, 2.2e12 (from vibrations of 1.8, 2.1 and 2.6 THz at the site, and 1.5 and 2.9 THz across the saddle)", "rev-vdW-DF2": "5.2e-2, 2.9e1, 3.8e4, 2.0e6", "r²SCAN+rVV10": "2.4e-3, 2.5e0, 6.6e3, 5.2e5", "RPBE": "9.7e-1, 3.0e2, 2.0e5, 7.4e6", "fastest_over_slowest": "4.0e2, 1.2e2, 30, 14"}}, "routes_in_rev-vdW-DF2": {"barrier for hopping, in the easiest direction": "Routes of this height span the whole plane. On the corrected potential one of them has 2 moves, of 3.0 and 3.0 Å, and advances by (-3.0, -3.0) Å."}, "sites_and_saddles_in_rev-vdW-DF2": {"lowest site": {"nearest_neighbours_A": "2 Mo at 2.94, 2 Mo at 2.97", "height_over_the_clean_slab's_outermost_atom_A": 1.78, "most_displaced_atom_of_the_slab": "N, by 0.07 Å", "adatom's_Bader_charge_e": -0.1, "adatom's_Hirshfeld_moment_muB": 0.0, "change_in_the_work_function_eV": 0.15, "atoms_around_the_adatom_A": "Pb 0.00 0.00 0.00; Mo 1.50 -1.50 -2.05; Mo -1.50 1.50 -2.05; Mo -1.48 -1.48 -2.11; Mo 1.48 1.48 -2.12; N -3.05 0.01 -1.82; N 0.01 -3.05 -1.82; N 3.05 -0.01 -1.82; N -0.01 3.05 -1.82; Mo 0.00 0.00 -3.85"}, "saddle of the hop": {"energy_over_the_lowest_site_eV": 0.806, "nearest_neighbours_A": "1 N at 2.54, 1 Mo at 2.89, 1 Mo at 2.93", "height_over_the_clean_slab's_outermost_atom_A": 2.12, "most_displaced_atom_of_the_slab": "N, by 0.13 Å", "adatom's_Bader_charge_e": 0.16, "adatom's_Hirshfeld_moment_muB": 0.0, "change_in_the_work_function_eV": -0.07, "adatom's_rough_share_of_the_motion_along_the_path": 0.96, "atoms_around_the_adatom_A": "Pb 0.00 0.00 0.00; N 1.21 -0.11 -2.23; Mo -0.36 1.43 -2.48; Mo -0.40 -1.66 -2.37; Mo 2.70 1.46 -2.40; Mo 2.68 -1.60 -2.48; N -1.86 2.94 -2.14"}, "other site 1": {"energy_over_the_lowest_site_eV": 0.673, "nearest_neighbours_A": "1 N at 2.35, 2 Mo at 3.17, 2 Mo at 3.20", "height_over_the_clean_slab's_outermost_atom_A": 2.01, "most_displaced_atom_of_the_slab": "N, by 0.34 Å", "adatom's_Bader_charge_e": 0.14, "adatom's_Hirshfeld_moment_muB": 0.0, "change_in_the_work_function_eV": -0.08, "atoms_around_the_adatom_A": "Pb 0.00 0.00 0.00; N 0.00 0.00 -2.35; Mo 1.56 1.56 -2.27; Mo -1.56 -1.56 -2.27; Mo -1.51 1.51 -2.38; Mo 1.51 -1.51 -2.38"}}, "clean_surface": {"work_function_eV": {"rev-vdW-DF2": 4.14, "r²SCAN+rVV10": 3.77, "RPBE": 3.64}, "top_layer's_d_band_centre_from_the_Fermi_level_eV": {"rev-vdW-DF2": {"Mo": -0.27}}, "largest_Hirshfeld_moment_of_an_atom_muB": {"rev-vdW-DF2": 0.0, "r²SCAN+rVV10": 0.51, "RPBE": 0.0}}, "free_atom": {"moment_muB": {"rev-vdW-DF2": 2.0, "r²SCAN+rVV10": 2.0, "RPBE": 2.0}, "has_fractional_occupations_in": ["rev-vdW-DF2"]}, "notes_on_the_results": {"doubts": ["The clean slab is magnetic in r²SCAN+rVV10 (up to 0.51 μB on an atom), but not in rev-vdW-DF2 and RPBE. That magnetism may be an error of the functional, which its values then carry."]}, "run_times": ["r²SCAN+rVV10 relaxation of a clean slab (96 atoms): 3,805 s on 16 vCPUs (AMD EPYC).", "rev-vdW-DF2 relaxation of a clean slab, 2 runs (96 atoms): 217 to 707 s each on 16 vCPUs (AMD EPYC).", "search for sites and paths on the learned potential PET-MAD-S v1.6.0 (97 atoms): 180 s on 8 vCPUs (AMD EPYC).", "rev-vdW-DF2 single points that steer the search in the DFT code, 4 runs (97 atoms): 11 to 21 s each on one H100.", "search for sites and paths on the learned potential PET-OMAD-S v1.0.0, corrected to the DFT points so far, 3 runs (97 atoms): 93 to 212 s each on 8 vCPUs (AMD EPYC).", "rev-vdW-DF2 points that settle a minimum, and its search for lower states, in the DFT code, 2 runs (97 atoms): 43 to 87 s each on one H100.", "rev-vdW-DF2 points that settle a saddle, and its search for lower states, in the DFT code (97 atoms): 55 s on one H100.", "rev-vdW-DF2 single point of a clean slab, with the search for lower states, in the DFT code (96 atoms): 525 s on 16 vCPUs (AMD EPYC).", "rev-vdW-DF2 states of a free atom in the DFT code (1 atoms): 73 s on 8 vCPUs (AMD EPYC).", "rev-vdW-DF2 single points for the adatom's vibrations in the DFT code, 2 runs (97 atoms): 29 to 30 s each on one H100.", "r²SCAN+rVV10 single point of a clean slab, with the search for lower states, in the DFT code (96 atoms): 1,159 s on 16 vCPUs (AMD EPYC).", "r²SCAN+rVV10 states of a free atom in the DFT code (1 atoms): 174 s on 8 vCPUs (AMD EPYC).", "r²SCAN+rVV10 points that settle a minimum, and its search for lower states, in the DFT code (97 atoms): 60 s on one H100.", "r²SCAN+rVV10 points that settle a saddle, and its search for lower states, in the DFT code (97 atoms): 93 s on one H100.", "RPBE relaxation of a clean slab, 2 runs (96 atoms): 234 to 774 s each on 16 vCPUs (AMD EPYC).", "RPBE single point of a clean slab, with the search for lower states, in the DFT code (96 atoms): 645 s on 16 vCPUs (AMD EPYC).", "RPBE states of a free atom in the DFT code (1 atoms): 71 s on 8 vCPUs (AMD EPYC).", "RPBE points that settle a minimum, and its search for lower states, in the DFT code (97 atoms): 50 s on one H100.", "RPBE points that settle a saddle, and its search for lower states, in the DFT code (97 atoms): 49 s on one H100."]}